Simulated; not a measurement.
{"formula": "MnCoRuZn", "space_group": "F-43m", "property": "optical response and colour of a metal", "method": {"name": "r²SCAN", "program": "dft", "known_error": "In our tests on 21 metals, its reflectance near 633 nm missed the measured one by 4 percentage points in the median, but by 19 to 28 in copper, TiN and AuAl₂, and in an earlier test by 38 in VN."}, "notes": ["The spectrum is that of independent particles, without local fields or spin–orbit coupling. The free electrons' damping isn't calculated, but taken as 0.1 eV. The transitions between bands are smeared by 0.1 eV, and their lifetimes, which would smooth peaks and dips, are left out.", "A reflectance is a flat surface's at normal incidence, and the colour is that of its mirror reflection in daylight. They and ε are means over polarisations. The film is free-standing and has that mean ε, and the sunlight is AM1.5G. The sphere is far smaller than the wavelength, and a value for a range is a mean over photon energy. The dip is the lowest clear local minimum from 390 to 750 nm, and its place is only rough.", "These are the figures of the magnetic order that is given, and can change much with that order. The plasma energy and colour can be far off if the moments are false. Its magnetic order, with its orbitals, has less symmetry than the structure, and so adds to any difference between polarisations. Domains, or warmth, would average that part out.", "The lowest plasmon is taken as the first energy at which ε₁ rises through zero with an ε₂ under 2, or under 5 if that zero is sharp. The strongest peak of energy loss can lie far higher. Over 8 eV ε₁ often grazes zero, so the plasmon can be many eV wide, and another zero could have counted. Its energy hasn't been tested against measurement.", "The remaining notes are on the crystal's structure and ground state.", "r²SCAN puts the magnetic metals Cr, Fe and Co too low in energy beside many of their compounds, so one that has been made can seem unstable, most of all where that element is among its competing phases.", "r²SCAN can give a metal moments that are too large, or that the real one lacks, and can choose the wrong order."], "caution": "The crystal's structure or ground state is in some doubt; see the notes after the results.", "values": {"unscreened_plasma_energy_of_free_electrons_eV": 2.37, "lowest_plasmon_eV": 15.13, "interband_onset_eV": null, "reflectance_percent": {"450 nm": 55, "550 nm": 58, "633 nm": 61, "650 nm": 61}, "permittivity_at_633_nm": {"ε1": -0.22, "ε2": 32}, "dip_in_reflectance": {"wavelength_nm": 460, "reflectance_percent": 55}, "interband_ε2": {"0.5 eV": 75, "0.75 eV": 53, "1 eV": 48, "1.25 eV": 39, "1.5 eV": 33, "2 eV": 31, "3 eV": 23, "5 eV": 7.7}, "plasmonic_quality_−ε1/ε2_at_633_nm": 0.01, "colour_CIELAB": {"L*": 81, "a*": 0, "b*": 2, "C*": 2}, "sunlight_absorbed_by_an_opaque_piece_percent": 39, "daylight_through_a_10_nm_film_percent": 16, "width_of_hyperbolic_range_eV": null, "absorption_of_a_small_sphere_in_water_um2_per_um3": {"400 to 700 nm": 10, "700 to 1350 nm": 3.6}, "mean_interband_ε2_from_800_to_2500_nm": 48}, "structure": {"cell": {"a": 5.866}, "sites": [["Mn", "4a", 0, 0, 0], ["Co", "4c", 0.25, 0.25, 0.25], ["Ru", "4d", 0.75, 0.75, 0.75], ["Zn", "4b", 0.5, 0.5, 0.5]], "relaxed_in": "r²SCAN", "starting_structure": "a calculated one from the Open Quantum Materials Database"}, "ground_state": {"method": "r²SCAN", "program": "dft", "energy_above_hull_meV_per_atom": 137, "magnetic_order": "antiferromagnetic"}, "notes_on_the_results": {"notes": ["The free electrons' plasma energy is 2.37 eV (2.4 at 35° from a, 2.4 at 45° from b and 2.2 at 55° from c). The mean ε₁ first rises through zero at 0.18 eV, but with an ε₂ of 176 that is too damped to count as a plasmon. The lowest zero that is sharp, or has little loss, is the plasmon at 15.13 eV.", "The mean ε₂ of the transitions between bands is already over 1 at 0.3 eV, the lowest energy that is looked at, so no onset is given. A clear window, in which it stays under 1 just above the plasmon, is looked for only where the plasmon lies under 5 eV.", "At 633 nm, by axis, ε is −0.52 + 32i at 45° from a, −0.52 + 32i at 35° from c and 0.40 + 33i at 55° from c.", "The absorption of a small sphere of it in water has no strong, clear peak between 0.5 and 5 eV, but rises to 69 μm² per μm³ by 5 eV. The sphere's plasmon needs ε₁ near −3.5 and a small ε₂.", "From 6.94 eV to 7.24 eV, ε₁ is negative for one polarisation and positive for another, and that is the widest of several such stretches. But to count as hyperbolic it has to be larger in size than ε₂ in both, and no such range is 0.05 eV wide. Within that stretch it comes nearest at 7.13 eV, where ε is −0.36 + 3.5i at 45° from b and 0.36 + 3.4i at 55° from b.", "The order of its spins splits polarisations that the structure makes alike, so its contrast between polarisations and any hyperbolic range may owe something to that order, and aren't given as values.", "The remaining notes are on the crystal's structure and ground state.", "In its magnetic order, a distortion strains the crystal by up to 0.9% and shifts atoms by up to 0.03 Å, which is averaged out in the structure that is given."]}, "run_times": {"this_property": ["r²SCAN single point with independent-particle optics (8 atoms, 864 k-points, 124 bands, k·p interpolation between the k-points, spin-polarised): 3.7 min on 4 vCPUs (Intel Xeon)."]}}